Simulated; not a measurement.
{"formula": "Sr2Zn3Ga", "space_group": "Fmmm", "property": "relaxed structure and formation energy", "method": {"name": "r²SCAN", "program": "dft", "known_error": "On alloys and other crystals with few anions or none in our tests, it missed measured formation enthalpies by 0.05 eV per atom and volumes by 1.5% on average. Its competing phases and elements may have used any of our builds. Put on one zero, their energies agreed within 0.13 meV per atom in nine of ten, but about one magnetic run in fifty ended in another state."}, "notes": ["A learned potential took the relaxation's first steps, and DFT finished it. No distortion of lower symmetry was looked for, except any that an order of spins or orbitals brings, so the crystal may be unstable against one.", "The hull is built from a list of measured and predicted phases of these elements, in the same method. Most of those were relaxed by a learned potential and then loosely by DFT, which in a few left the potential's cell as it was.", "The states at the Fermi level are averaged over about 0.1 eV.", "A label such as Sr1 counts that element's sites, in the structure's order.", "The formation energy is relative to fcc Sr (ferromagnetic in r²SCAN, unlike the real metal; the moments lower that metal by about 8 meV per Sr atom), hcp Zn and α-Ga."], "values": {"formation_energy_eV_per_atom": -0.331, "energy_above_hull_meV_per_atom": 5, "cohesive_energy_eV_per_atom": 2.14, "band_gap_eV": 0.0, "states_at_fermi_level_per_eV_per_atom": 0.64, "unenhanced_sommerfeld_coefficient_mJ_per_K2_per_mol_of_atoms": 1.52, "density_g_per_cm3": 4.87, "volume_Å3_per_atom": 25.05, "magnetic_order": "none", "dimensions_of_bonding": 3, "is_polar": false, "nearest_neighbours_Å": {"Zn–Ga": 2.54, "Sr–Zn": 3.34}, "neighbours": {"Sr1": "8 Zn (4 at 3.36 and 4 at 3.37 Å) and 4 Ga at 3.38 Å", "Sr2": "10 Zn (2 at 3.34, 4 at 3.35 and 4 at 3.40 Å) and 2 Ga at 3.40 Å", "Zn1": "1 Ga at 2.59 Å, 2 Zn at 2.64 Å and 6 Sr (2 at 3.34 and 4 at 3.36 Å)", "Zn2": "1 Ga at 2.54 Å, 2 Zn at 2.60 and 2.64 Å and 6 Sr (2 at 3.35, 2 at 3.37 and 2 at 3.40 Å)", "Ga": "3 Zn (2 at 2.54 and 1 at 2.59 Å) and 6 Sr (4 at 3.38 and 2 at 3.40 Å)"}, "lowest_mixture_of_other_formulas": [{"formula": "SrZn2", "space_group": "Imma", "share_of_atoms": 0.5, "formation_energy_eV_per_atom": -0.246, "structure_is_from": "the Materials Project"}, {"formula": "SrZnGa", "space_group": "Imm2", "share_of_atoms": 0.5, "formation_energy_eV_per_atom": -0.426, "structure_is_from": "OQMD"}], "energy_above_that_mixture_meV_per_atom": 5}, "structure": {"cell": {"a": 8.615, "b": 8.977, "c": 15.55}, "sites": [["Sr", "8f", 0.25, 0.25, 0.25], ["Sr", "8g", 0.2408, 0, 0], ["Zn", "8i", 0, 0, 0.1684], ["Zn", "16m", 0, 0.2454, 0.4165], ["Ga", "8i", 0, 0, 0.3352]], "relaxed_in": "r²SCAN", "before_relaxation": {"source": "a calculated one from the Alexandria database", "space_group": "Fmmm", "cell": {"a": 8.438, "b": 9.11, "c": 15.948}, "sites": [["Sr", "8f", 0.25, 0.25, 0.25], ["Sr", "8g", 0.2423, 0, 0], ["Zn", "8i", 0, 0, 0.1683], ["Zn", "16m", 0, 0.2458, 0.4168], ["Ga", "8i", 0, 0, 0.3345]]}}, "notes_on_the_results": {"notes": ["Another structure of this formula, one built by analogy with a form of Ca₂Zn₃Ga, in space group Cm, lies 5 meV per atom below the crystal. That structure has a formation energy of −0.337 eV per atom and 23.6 Å³ per atom, and is listed with 6 atoms in its primitive cell. On its own mesh of k-points, that structure's gap is zero in r²SCAN.", "No lower state came from starting with parallel spins."]}, "run_times": {"relaxation_and_ground_state": ["The learned potential PET-MAD, first guess at the structure, which DFT may not use (12 atoms): 10 s on 4 vCPUs (Intel Xeon).", "r²SCAN single point, 4 runs (12 atoms): from 18 s (128 k-points, light settings) to 33 s (128 k-points, spin-polarised, light settings) on 4 vCPUs (AMD EPYC), summing to 1.8 min.", "r²SCAN single point (12 atoms, 288 k-points): 12 s on 16 vCPUs (AMD EPYC).", "r²SCAN relaxation, 2 runs (12 atoms): 13 s (147 k-points, 5 steps) and 18 s (288 k-points, 4 steps) on 16 vCPUs (AMD EPYC).", "r²SCAN single point with band energies (12 atoms, 147 k-points, bands at 137 k-points): 18 s on 16 vCPUs (AMD EPYC).", "Together these used 24 vCPU-minutes."]}}